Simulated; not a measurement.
{"formula": "Li2MgBr4", "space_group": "Cmmm", "property": "effective masses", "method": {"name": "r²SCAN without spin–orbit coupling or phonons, as the bare bands' conductivity masses, averaged over each edge's carriers at 300 K", "program": "The DFT code and BoltzTraP2 26.3.1", "known_error": "In our tests against HSE06 with spin–orbit coupling, r²SCAN's mean masses were 8% off for the electrons of 12 semiconductors and 13% off for the holes of nine, which were mostly too light."}, "notes": ["A carrier's mass is the harmonic mean over directions.", "The distance to the next band is the least at one k-point, among the states within 0.1 eV of the edge.", "The remaining notes are on the crystal's structure and ground state.", "The gap of a halide in r²SCAN is typically 25 to 35% too narrow, by our tests."], "caution": "The crystal's structure or ground state is in some doubt; see the notes after the results.", "structure": {"cell": {"a": 7.791, "b": 11.025, "c": 3.864}, "sites": [["Li", "4e", 0.25, 0.25, 0], ["Mg", "2c", 0.5, 0, 0.5], ["Br", "4g", 0.2615, 0, 0], ["Br", "4j", 0, 0.2579, 0.5]], "relaxed_in": "r²SCAN", "starting_structure": "a calculated one from the Materials Project"}, "values": {"electron_mass_mₑ": 0.34, "electron_masses_by_direction_mₑ": {"along c": 0.31, "along b": 0.35, "along a": 0.36}, "electron_density_of_states_mass_mₑ": 0.33, "effective_density_of_conduction_states_at_300_K_per_cm3": 4.8e+18, "conduction_bottom_at": "Γ", "distance_to_the_next_conduction_band_eV": 1.11, "hole_mass_mₑ": 1.9, "hole_masses_by_direction_mₑ": {"along a": 1.4, "along b": 2.0, "along c": 2.7}, "hole_density_of_states_mass_mₑ": 6.0, "effective_density_of_valence_states_at_300_K_per_cm3": 3.7e+20, "valence_top_at": "Γ", "distance_to_the_next_valence_band_eV": 0.0}, "ground_state": {"method": "r²SCAN", "program": "dft", "energy_above_hull_meV_per_atom": 2, "magnetic_order": "none"}, "notes_on_the_results": {"notes": ["The remaining notes are on the crystal's structure and ground state.", "Learned potentials relaxed some other structures of this formula and put them higher, and DFT didn't calculate them, so one may still be lower."]}, "run_times": {"this_property": ["r²SCAN single point with band energies, 3 runs (7 atoms, 54 k-points): from 5 s (bands at 1 k-point) to 10 s (bands at 190 k-points) on 4 vCPUs (AMD EPYC), summing to 23 s.", "r²SCAN single point with band energies, 4 runs (7 atoms, 54 k-points): from 5 s (bands at 261 k-points) to 7 s (bands at 272 k-points) on 16 vCPUs (AMD EPYC), summing to 24 s.", "BoltzTraP2, band interpolation and Boltzmann transport (7 atoms, 8 bands, 760 irreducible k-points): 32 s on 4 vCPUs (AMD EPYC).", "Together these used 10 vCPU-minutes."]}}